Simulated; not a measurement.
{"formula": "BaAuSn3", "space_group": "I4mm", "property": "vacancy", "of": {"defect": "Sn vacancy", "site": ["Sn", "4b", 0, 0.5, 0.2479], "charge": 0}, "method": {"name": "r²SCAN supercell, relaxed in a fixed cell", "program": "dft", "known_error": "In 25 pure metals the vacancy's energy was 0.3 eV from the measured one on average and up to 1.1 eV off; no alloy or metallic compound was checked, and of magnetic compounds only two oxides, whose O vacancies were 0.3 and 0.9 eV too high."}, "notes": ["It is in a supercell of 50 atoms that repeats every 11.3 Å.", "Its cell was run without spin, so no moment was looked for.", "In the compound the chemical potential of Sn is at most its element's, and wherever it is lower, the vacancy costs less by as much.", "An element's sites are numbered in the order in which the structure lists them.", "The values leave out spin–orbit coupling."], "structure": {"cell": {"a": 5.058, "c": 11.175}, "sites": [["Ba", "2a", 0, 0, 0], ["Au", "2a", 0, 0, 0.3547], ["Sn", "2a", 0, 0, 0.5992], ["Sn", "4b", 0, 0.5, 0.2479]], "relaxed_in": "r²SCAN", "starting_structure": "a measured one from the Crystallography Open Database"}, "values": {"formation_energy_with_its_atom_put_in_its_element_eV": 0.75, "the_same_with_no_atom_moved_eV": 0.98, "element_as": "grey Sn (space group Fd-3m)", "change_of_net_moment_muB": null}, "ground_state": {"method": "r²SCAN", "program": "dft", "energy_above_hull_meV_per_atom": 0, "magnetic_order": "none"}, "notes_on_the_results": {"notes": ["Of the sites that DFT relaxed, the cheapest is Sn2.", "Relaxing moves the nearest atoms: 2 Au by 0.24 Å outwards; 2 Sn by 0.08 Å inwards.", "A learned potential (PET-OMat) gave DFT its first guesses, and found no other low minimum by pushing the atoms around this vacancy. Also relaxed: Sn1, 0.42 eV higher (its largest move is Sn's 0.30 Å). That comparison is only on the relaxation's coarser k-points."]}, "run_times": {"this_property": ["The learned potential PET-OMat, relaxations of a supercell with a vacancy (49 atoms, 2 defect positions): 30 s on 16 vCPUs (Intel Xeon).", "r²SCAN relaxation in a fixed cell, 4 runs (18 k-points): from 63 s (49 atoms, 5 steps) to 97 s (49 atoms, 4 steps) on 16 vCPUs, summing to 4.9 min.", "r²SCAN single point, 4 runs: from 17 s (5 atoms, 180 k-points) to 5.7 min (49 atoms, 18 k-points) on 4 vCPUs, summing to 13 min.", "r²SCAN single point (49 atoms, 100 k-points): 4.5 min on 16 vCPUs (Intel Xeon).", "Together these used 3.5 vCPU-hours.", "Its runs, timed or not, include those on the perfect crystal, but not any shared ones behind its element's energy."]}}